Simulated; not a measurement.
{"formula": "SrY5Te6", "space_group": "C2/m", "property": "Bader charges", "method": {"name": "r²SCAN+rVV10, with Bader's analysis of the density", "program": "our DFT code", "known_error": "In our tests on over 100 crystals, our DFT code's and VASP's mean charges of an element differed by 0.01 e in the median, and by about 0.3 e at most, in perchlorates, where our DFT code's match a calculation with all the electrons."}, "notes": ["Sites are numbered by element in the order of the structure's list, and are given only where an element's atoms differ by 0.05 e or more.", "A Bader charge is not an oxidation state: in a salt it's usually smaller, and in an alloy it also counts how the atoms share the space.", "Our own script averages the atoms' charges, and gives any maximum of the density on a bond between two like atoms of a non-metal or metalloid to those atoms.", "Electrons between the atoms, as in an electride, count as an atom's unless the density has a maximum there.", "The values leave out spin–orbit coupling."], "values": {"mean_charges_e": {"Sr": 1.36, "Y": 1.64, "Te": -1.6}, "charges_of_unlike_sites_e": {"Te1": -1.65, "Te2": -1.57}, "mean_basin_volumes_Å3": {"Sr": 19.0, "Y": 17.6, "Te": 42.0}}, "structure": {"cell": {"a": 7.596, "b": 13.184, "c": 7.607, "beta": 109.57}, "sites": [["Sr", "2a", 0, 0, 0], ["Y", "2d", 0, 0.5, 0.5], ["Y", "4g", 0, 0.3334, 0], ["Y", "4h", 0, 0.1577, 0.5], ["Te", "4i", 0.2602, 0, 0.751], ["Te", "8j", 0.2423, 0.328, 0.7416]], "relaxed_in": "r²SCAN+rVV10", "starting_structure": "a calculated one from the Alexandria database"}, "ground_state": {"method": "r²SCAN+rVV10", "program": "our DFT code", "energy_above_hull_meV_per_atom": 47, "magnetic_order": "none"}, "run_times": {"this_property": ["Our DFT code, r²SCAN+rVV10 single point with Bader charges (12 atoms, 294 k-points): 22 s on 16 vCPUs (AMD EPYC)."]}}